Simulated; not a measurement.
{"formula": "TiAg4", "space_group": "I4/m", "property": "magnetic moments under pressure", "method": {"name": "r²SCAN, from cells of slightly less and more volume with the shape and atoms relaxed, at 0 K", "program": "dft", "known_error": "In our tests of r²SCAN on three strongly magnetic metals, the net moment's fall with pressure was within 12% of the measured one in two of them, but three times too small in YFe₂, and in 29 crystals whose d ln m/d ln V was 1 or more, another meta-GGA found no magnetic order in half, and typically differed by a factor of two in the rest."}, "notes": ["The remaining notes are on the crystal's structure and ground state.", "r²SCAN can give a metal moments that are too large, or that the real one lacks, and can choose the wrong order."], "caution": "The crystal's structure or ground state is in some doubt; see the notes after the results.", "structure": {"cell": {"a": 6.495, "c": 4.03}, "sites": [["Ti", "2a", 0, 0, 0], ["Ag", "8h", 0.2021, 0.3973, 0]], "relaxed_in": "r²SCAN", "starting_structure": "a calculated one from the Open Quantum Materials Database"}, "values": {"log_moment_slope_with_log_volume": 2.07, "hydrostatic_bulk_modulus_GPa": 110}, "ground_state": {"method": "r²SCAN", "program": "dft", "energy_above_hull_meV_per_atom": 72, "magnetic_order": "antiferromagnetic"}, "notes_on_the_results": {"notes": ["With 2% less and more volume (steps of 0.02 in ln V), and the shape and atoms relaxed, in the same magnetic order, the pressure changes by +2.32 and −2.08 GPa, which is a bulk modulus of 110 GPa. Each 1% of volume changes a by 0.33% and c by 0.35%.", "The integral of the spin density's size, which is 0.28 μB per atom, changes by −4.18% when squeezed and by +4.09% when stretched, so d ln m/d ln V is 2.07.", "The remaining notes are on the crystal's structure and ground state.", "Learned potentials relaxed some other structures of this formula and put them higher, and DFT didn't calculate them, so one may still be lower."]}, "run_times": {"this_property": ["r²SCAN relaxation in a fixed cell, 7 runs (10 atoms, 504 k-points, spin-polarised): from 12 s to 28 s (both of those: 1 step) on 16 vCPUs (Intel Xeon), summing to 2.5 min."]}}